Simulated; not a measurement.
{"subject": "Diffusion of one Rh adatom on bare monoclinic ZrO₂(-111)", "series": ["Adatoms on bare monoclinic ZrO₂(-111), in which the adatom changes", "Rh adatoms on bare faces of compounds and semiconductors, in which the substrate changes"], "substrate": "The cell has Zr₃₆O₇₂ and one adatom, in 11.97 × 12.18 Å at 114°, and is 24.3 Å high. The slab was cut from the bulk crystal, with 3 trilayers, of which the lowest is held. Its back is bare. Its lattice constants are r²SCAN+rVV10's. The clean slab was relaxed in each semilocal method, also from one random shake, which found nothing lower by over 0.02 eV.", "method": {"r²SCAN+rVV10": "Plane-wave PAW in the DFT code, with a cutoff of 570 eV (the middle of a smooth one), 2 × 2 k-points centred on Γ, Gaussian smearing of 0.01 eV extrapolated to zero, and a dipole correction. Spin is collinear, with a free moment. Each site and saddle is converged to 0.03 eV/Å on DFT's own forces, and each saddle's DFT curvature along its path is negative or nearly zero, unless a doubt says otherwise. Forces had an SCF tolerance of 1e-6 eV an atom, which is looser than the default. Each energy had the default, and the program's search for lower electronic states.", "rev-vdW-DF2": "Converged in the same way in the same cell, with a cutoff of 510 eV. r²SCAN+rVV10's points didn't give its barriers, so it had a search of its own, from those paths.", "PBEsol": "Converged in the same way in the same cell, with a cutoff of 510 eV. r²SCAN+rVV10's points didn't give its barriers, so it had a search of its own, from those paths.", "HSE06+D3(BJ)": "Single points on r²SCAN+rVV10's structures, at 510 eV, with the search for lower electronic states. D3 has its published weights, under which its coefficients can jump along a path, so the barriers are HSE06's without it. Only each route's highest saddle was repeated.", "search": "The learned potential PET-MAD-S v1.6.0, corrected to this case's 190 r²SCAN+rVV10 points, proposed the structures. From 30 unlike places it found 11 sites and traced 27 paths between sites. Exchange with the surface's atoms isn't covered. Every energy here is DFT's, but which sites a saddle joins, and the stability of each point in other directions, rest on that corrected potential. One more round let routes stop at minima beneath the surface that lie above the lowest site, and gave no clearly lower route on the corrected potential.", "left_out": "The energies have no zero-point or thermal part, and no spin–orbit coupling. The cell is neutral, and the surface has no defects but those named."}, "known_errors": ["Against 87 measured barriers on flat faces, mostly of metals, r²SCAN+rVV10's median error is 26% (0.08 eV), more often too high than too low, which misses our mark of 20%. Between cases that share an adatom or a substrate and differ by over 0.1 eV, it has the right order in 169 of 186 pairs, with a mean error of 47% of the mean difference. The measurements have errors too, and those of different laboratories sometimes differ severalfold. Only 9 of them aren't on metals (Ge(001), Si(001), TiO2(110), graphene), and there the median error is 31% (0.09 eV), or 26% in PBEsol.", "Against 26 measured adsorption energies of metal atoms, nearly all on metals, r²SCAN+rVV10's median error is 26% (0.53 eV; always guessing the measured median gives 15%), and it binds too strongly in 21. That misses our mark of 10%.", "A harder search from other starts, begun on another potential, was made for 19 random cases of this sort (4 slower ones, on the less symmetric faces above all, had not ended, and may do worse). It changed 1 of 18 barriers by over 0.03 eV (+0.12 eV), and 3 more had a value in only one of the searches. Rearranged structures are only met by chance, and it met one over 0.1 eV below the usual search's lowest in 4 of those cases. In one its lowest site was 0.1 eV (3%) lower.", "Thicker or wider slabs of this sort weren't tried with an adatom."], "meanings": "An adsorption energy is from the clean slab and the free atom, and is negative where the atom binds. A barrier for hopping is the highest saddle on the lowest route that was found from the adatom's lowest site to a copy of it, less that site's energy. A structure counts as rearranged, and not as a site, if an atom of the slab has left its place, or if the adatom lies over 2 Å below where it would touch the slab from above (by covalent radii).", "doubts": ["Some of these results are doubtful; see the notes after them."], "energies_eV": {"barrier for hopping, in the easiest direction": {"r²SCAN+rVV10": 0.68, "PBEsol": 0.878, "HSE06": 0.546}, "barrier for hopping, in any other direction": {"r²SCAN+rVV10": 0.903, "rev-vdW-DF2": 0.929, "PBEsol": 1.202, "HSE06": 0.712}, "adsorption energy": {"r²SCAN+rVV10": -2.839, "rev-vdW-DF2": -3.088, "PBEsol": -3.609, "HSE06+D3(BJ)": -2.535}, "adsorption energy in the rearranged structure": {"r²SCAN+rVV10": -2.949}}, "not_found": ["The barrier for hopping in the easiest direction isn't given in rev-vdW-DF2, as rev-vdW-DF2's lowest route has its top on a detour to a site that is about as low, from which the atom moves on over about 0.70 eV on the corrected potential. That route's top lies 0.91 eV above the site."], "agreement_between_methods": ["The barrier for hopping spans 0.332 eV among these 3 methods, or 47% of their mean size.", "The adsorption energy spans 1.074 eV among these 4 methods, or 36% of their mean size.", "They agree on the sign of each energy that more than one of them gives."], "routes_in_r²SCAN+rVV10": {"barrier for hopping, in the easiest direction": "On the corrected potential the route has 4 moves, of 2.1, 0.9, 4.0 and 1.9 Å, and advances by (-5.7, 3.7) Å.", "barrier for hopping, in any other direction": "On the corrected potential the route has 7 moves, of 2.1, 2.8, 0.7, 2.7, 1.6, 0.9 and 2.1 Å, and advances by (0.7, 7.4) Å."}, "sites_and_saddles_in_r²SCAN+rVV10": {"lowest site": {"nearest_neighbours_A": "1 O at 2.05, 1 O at 2.17, 1 O at 2.33, 1 Zr at 2.46, 1 Zr at 2.70", "height_over_the_clean_slab's_outermost_atom_A": 0.33, "most_displaced_atom_of_the_slab": "O, by 1.23 Å, with its neighbours 1 Zr at 2.03, 1 Rh at 2.05, 1 Zr at 2.24 Å", "adatom's_Bader_charge_e": 0.14, "adatom's_Hirshfeld_moment_muB": 0.78, "cell's_moment_muB": 1.0, "highest_filled_and_lowest_empty_level_at_the_sampled_k_points_from_the_vacuum_eV": {"r²SCAN+rVV10": [-5.0, -3.72], "HSE06+D3(BJ)": [-5.73, -3.0]}, "atoms_around_the_adatom_A": "Rh 0.00 0.00 0.00; O -1.59 1.29 -0.16; O 1.62 1.41 -0.31; O 1.67 -1.20 -1.10; Zr -0.43 -1.92 -1.48; Zr 0.04 2.41 -1.22; Zr 2.74 0.56 -1.77; O 1.03 1.48 -2.80; O -2.42 -1.14 -2.14; Zr -2.98 0.87 -1.59; O -1.70 2.36 -2.51; O -1.70 -3.37 -0.74; O 0.79 -3.58 -1.40; O -0.39 -1.97 -3.51"}, "saddle of the hop in the easiest direction": {"energy_over_the_lowest_site_eV": 0.68, "nearest_neighbours_A": "1 O at 2.15, 1 O at 2.17, 1 Zr at 2.49", "height_over_the_clean_slab's_outermost_atom_A": 0.66, "most_displaced_atom_of_the_slab": "O, by 0.86 Å", "adatom's_Bader_charge_e": 0.18, "adatom's_Hirshfeld_moment_muB": 0.9, "cell's_moment_muB": 1.0, "highest_filled_and_lowest_empty_level_at_the_sampled_k_points_from_the_vacuum_eV": {"r²SCAN+rVV10": [-4.77, -3.2], "HSE06+D3(BJ)": [-5.37, -2.76]}, "adatom's_rough_share_of_the_motion_along_the_path": 0.69, "atoms_around_the_adatom_A": "Rh 0.00 0.00 0.00; O 0.86 -0.59 -1.87; O 0.84 1.89 -0.64; Zr -1.19 -1.32 -1.75; O -2.17 1.61 -0.75; Zr 2.04 1.14 -2.14; Zr -0.71 2.90 -1.53; O 0.06 -2.98 -1.64; Zr 2.00 -2.37 -2.10; O 0.28 2.07 -3.12; O -2.44 -2.81 -1.05; O -3.14 -0.58 -2.46; O 3.86 1.06 -1.10"}, "saddle of the hop in another direction": {"energy_over_the_lowest_site_eV": 0.903, "nearest_neighbours_A": "1 O at 1.95, 1 Zr at 2.61", "height_over_the_clean_slab's_outermost_atom_A": 1.05, "most_displaced_atom_of_the_slab": "O, by 0.22 Å", "adatom's_Bader_charge_e": 0.04, "adatom's_Hirshfeld_moment_muB": 0.97, "cell's_moment_muB": 1.0, "highest_filled_and_lowest_empty_level_at_the_sampled_k_points_from_the_vacuum_eV": {"r²SCAN+rVV10": [-5.13, -4.1], "HSE06+D3(BJ)": [-5.7, -3.12]}, "adatom's_rough_share_of_the_motion_along_the_path": 0.96, "atoms_around_the_adatom_A": "Rh 0.00 0.00 0.00; O 1.14 -0.18 -1.58; Zr -0.98 0.33 -2.40; O -0.48 -1.69 -2.97; Zr 2.20 1.86 -1.94; Zr 1.58 -2.23 -2.21; O -2.91 -0.21 -2.03; O 0.29 1.86 -3.15; O -2.13 2.14 -2.29; O -2.62 -2.76 -1.04; O 3.71 0.95 -1.04; O 0.35 -3.75 -1.49; O 1.03 3.74 -1.50"}, "other site 1": {"energy_over_the_lowest_site_eV": 0.006, "nearest_neighbours_A": "1 O at 1.95, 1 O at 2.04, 1 Zr at 2.46", "height_over_the_clean_slab's_outermost_atom_A": 0.57, "most_displaced_atom_of_the_slab": "O, by 1.08 Å, with its neighbours 1 Rh at 1.95, 1 Zr at 2.08, 1 Zr at 2.24 Å", "adatom's_Bader_charge_e": 0.09, "adatom's_Hirshfeld_moment_muB": 0.87, "cell's_moment_muB": 1.0, "highest_filled_and_lowest_empty_level_at_the_sampled_k_points_from_the_vacuum_eV": {"r²SCAN+rVV10": [-5.14, -3.61]}, "atoms_around_the_adatom_A": "Rh 0.00 0.00 0.00; O -1.62 -0.94 -0.53; O 1.84 0.70 -0.55; Zr 0.34 1.86 -1.57; Zr -0.39 -2.42 -1.66; O 1.67 -1.79 -1.84; O -1.55 1.56 -2.62; Zr -2.86 0.04 -1.88; O 1.30 0.94 -3.10; Zr 2.91 -0.13 -2.05; O -0.86 3.61 -1.08; O -2.38 -1.92 -2.59; O 1.66 3.43 -1.31"}, "other site 2": {"energy_over_the_lowest_site_eV": 0.193, "nearest_neighbours_A": "1 O at 2.19, 1 O at 2.24, 1 O at 2.29, 1 Zr at 2.50, 1 O at 2.73, 1 Zr at 2.77, 1 Zr at 2.99", "height_over_the_clean_slab's_outermost_atom_A": 0.31, "most_displaced_atom_of_the_slab": "O, by 0.40 Å", "adatom's_Bader_charge_e": 0.18, "adatom's_Hirshfeld_moment_muB": 0.92, "cell's_moment_muB": 1.0, "highest_filled_and_lowest_empty_level_at_the_sampled_k_points_from_the_vacuum_eV": {"r²SCAN+rVV10": [-5.03, -3.22]}, "atoms_around_the_adatom_A": "Rh 0.00 0.00 0.00; O -1.82 -1.18 -0.26; O 1.62 1.35 -0.76; O 0.18 -0.30 -2.26; Zr -0.33 1.79 -1.72; O 1.03 -2.41 -0.79; Zr 2.25 -0.78 -1.43; Zr -0.84 -2.25 -1.78; O -2.32 1.18 -1.60; Zr -3.49 -0.48 -1.21; O -2.60 -1.42 -2.75; O -1.44 3.53 -1.34"}, "other site 3": {"energy_over_the_lowest_site_eV": 0.266, "nearest_neighbours_A": "1 O at 2.12, 1 O at 2.15, 1 Zr at 2.64, 1 Zr at 2.85", "height_over_the_clean_slab's_outermost_atom_A": 0.69, "most_displaced_atom_of_the_slab": "O, by 0.37 Å", "adatom's_Bader_charge_e": 0.1, "adatom's_Hirshfeld_moment_muB": 0.9, "cell's_moment_muB": 1.0, "highest_filled_and_lowest_empty_level_at_the_sampled_k_points_from_the_vacuum_eV": {"r²SCAN+rVV10": [-4.84, -3.11]}, "atoms_around_the_adatom_A": "Rh 0.00 0.00 0.00; O -0.69 0.38 -1.96; O -0.29 -2.02 -0.65; Zr 1.36 0.94 -2.06; Zr -1.98 -1.29 -1.60; O 0.18 2.75 -1.77; O -3.05 0.64 -1.13; O 1.77 -1.06 -2.66; Zr -1.86 2.19 -1.86; O 3.29 0.53 -1.25; Zr 0.75 -2.98 -2.14; O -1.01 -2.16 -3.15; O 2.61 -3.05 -1.13"}, "rearranged structure": {"energy_over_the_lowest_site_eV": -0.111, "nearest_neighbours_A": "1 O at 1.92, 1 O at 2.07, 1 Zr at 2.66, 1 Zr at 2.70", "height_over_the_clean_slab's_outermost_atom_A": 0.48, "most_displaced_atom_of_the_slab": "O, by 1.63 Å, with its neighbours 1 Rh at 1.92, 1 Zr at 1.93 Å", "adatom's_Bader_charge_e": 0.04, "adatom's_Hirshfeld_moment_muB": 0.83, "cell's_moment_muB": 1.0, "highest_filled_and_lowest_empty_level_at_the_sampled_k_points_from_the_vacuum_eV": {"r²SCAN+rVV10": [-5.07, -3.99]}, "atoms_around_the_adatom_A": "Rh 0.00 0.00 0.00; O -1.91 0.17 0.03; O 1.84 0.79 -0.51; Zr 0.58 2.11 -1.52; Zr 0.00 -2.17 -1.61; O 2.00 -1.53 -1.84; Zr -2.66 0.43 -1.73; O -1.29 1.90 -2.54; O -2.00 -1.54 -2.34; O 1.59 1.30 -3.04; Zr 3.18 0.15 -1.99; O -1.25 -3.69 -0.92; O -0.57 3.88 -0.98"}}, "in_the_other_searches": {"rev-vdW-DF2": {"lowest site": {"nearest_neighbours_A": "1 O at 1.94, 1 O at 2.04, 1 Zr at 2.48, 1 Zr at 2.93", "size_of_the_adatom's_moment_muB": 0.8}, "saddle of the easiest hop": {"nearest_neighbours_A": "1 O at 2.11, 1 O at 2.74, 1 Zr at 2.75, 1 Zr at 3.01, 1 Zr at 3.02", "size_of_the_adatom's_moment_muB": 0.9}}, "PBEsol": {"lowest site": {"nearest_neighbours_A": "1 O at 2.03, 1 O at 2.13, 1 O at 2.24, 1 Zr at 2.46, 1 Zr at 2.65", "size_of_the_adatom's_moment_muB": 0.67}, "saddle of the easiest hop": {"nearest_neighbours_A": "1 O at 1.97, 1 Zr at 2.48", "size_of_the_adatom's_moment_muB": 0.9}}}, "clean_surface": {"band_edges_on_a_Γ_centred_2x2_mesh_from_the_vacuum_eV": {"r²SCAN+rVV10": [-6.85, -2.73], "HSE06+D3(BJ)": [-7.54, -2.34]}, "the_same_at_the_k_points_of_the_adatom's_runs,_which_can_miss_the_edges": {"r²SCAN+rVV10": [-6.85, -2.73], "HSE06+D3(BJ)": [-7.54, -2.34]}}, "free_atom": {"moment_muB": {"r²SCAN+rVV10": 3.0, "rev-vdW-DF2": 3.0, "PBEsol": 3.0, "HSE06+D3(BJ)": 3.0}}, "notes_on_the_results": {"doubts": ["The search met a structure in which the atom has gone beneath the surface, or displaced or reacted with its atoms, and which is 0.11 eV lower in r²SCAN+rVV10, 0.14 eV lower in rev-vdW-DF2 and 0.14 eV lower in PBEsol. So any barriers are those of a metastable adatom, and the barrier to that structure, which wasn't calculated, may be lower.", "In r²SCAN+rVV10, rev-vdW-DF2 and PBEsol a path between sites that is lower than the hop leads down into a rearranged structure, on the corrected potential. It wasn't counted as a hop, so the atom may well sink or react before it hops, and no rates are given."]}, "run_times": ["r²SCAN+rVV10 relaxation of a clean slab (108 atoms): 218 s on 16 vCPUs (AMD EPYC).", "search for sites and paths on the learned potential PET-MAD-S v1.6.0 (109 atoms): 3,211 s on 16 vCPUs (AMD EPYC).", "r²SCAN+rVV10 single points that steer the search in the DFT code, 34 runs (109 atoms): 242 to 1,437 s each on 16 vCPUs (AMD EPYC, AMD EPYC 9755, Intel Xeon, Intel Xeon 6975P-C, Intel Xeon Platinum 8175M).", "search for sites and paths on the learned potential PET-MAD-S v1.6.0, corrected to the DFT points so far, 24 runs (109 atoms): 2,179 to 15,892 s each on 16 vCPUs (AMD EPYC, Intel Xeon).", "r²SCAN+rVV10 points that settle a minimum, and its search for lower states, in the DFT code, 7 runs (109 atoms): 583 to 3,106 s each on 16 vCPUs (AMD EPYC, Intel Xeon).", "r²SCAN+rVV10 points that settle a saddle, and its search for lower states, in the DFT code, 14 runs (109 atoms): 645 to 4,191 s each on 16 vCPUs (AMD EPYC, Intel Xeon).", "r²SCAN+rVV10 points that settle a minimum, and its search for lower states, in the DFT code (109 atoms): 48 s on one H100.", "r²SCAN+rVV10 single point of a clean slab, with the search for lower states, in the DFT code (108 atoms): 150 s on 16 vCPUs (AMD EPYC).", "r²SCAN+rVV10 states of a free atom in the DFT code (1 atoms): 56 s on 8 vCPUs (AMD EPYC).", "r²SCAN+rVV10 single point of a clean slab, for its band edges, in the DFT code (108 atoms): 8 s on one H200.", "r²SCAN+rVV10 single points for the adatom's vibrations in the DFT code, 3 runs (109 atoms): 31 to 40 s each on one H100.", "rev-vdW-DF2 relaxation of a clean slab, 2 runs (108 atoms): 67 to 206 s each on 16 vCPUs (AMD EPYC).", "rev-vdW-DF2 single point of a clean slab, with the search for lower states, in the DFT code (108 atoms): 173 s on 16 vCPUs (AMD EPYC).", "rev-vdW-DF2 states of a free atom in the DFT code (1 atoms): 38 s on 8 vCPUs (AMD EPYC).", "rev-vdW-DF2 points that settle a saddle, and its search for lower states, in the DFT code, 17 runs (109 atoms): 41 to 163 s each on one H100.", "rev-vdW-DF2 points that settle a minimum, and its search for lower states, in the DFT code, 5 runs (109 atoms): 41 to 103 s each on one H100.", "rev-vdW-DF2 single points that steer the search in the DFT code, 21 runs (109 atoms): 18 to 35 s each on one H100.", "PBEsol relaxation of a clean slab, 2 runs (108 atoms): 64 to 181 s each on 16 vCPUs (AMD EPYC).", "PBEsol single point of a clean slab, with the search for lower states, in the DFT code (108 atoms): 227 s on 16 vCPUs (Intel Xeon).", "PBEsol states of a free atom in the DFT code (1 atoms): 18 s on 8 vCPUs (AMD EPYC).", "PBEsol points that settle a saddle, and its search for lower states, in the DFT code, 9 runs (109 atoms): 41 to 127 s each on one H100.", "PBEsol points that settle a minimum, and its search for lower states, in the DFT code, 4 runs (109 atoms): 44 to 80 s each on one H100.", "PBEsol single points that steer the search in the DFT code, 17 runs (109 atoms): 17 to 29 s each on one H100.", "HSE06+D3(BJ) single point of a clean slab, with the search for lower states, in the DFT code (108 atoms): 49 s on one H200.", "HSE06+D3(BJ) states of a free atom in the DFT code (1 atoms): 57 s on 8 vCPUs (AMD EPYC).", "HSE06+D3(BJ) single point of a clean slab, for its band edges, in the DFT code (108 atoms): 12 s on one H200.", "HSE06+D3(BJ) single points, with the search for lower states, in the DFT code (109 atoms): 200 s on one H100."]}